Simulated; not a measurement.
{"formula": "Y2NiIn3", "space_group": "Pmm2", "property": "plasma frequency and Fermi velocity", "method": {"name": "r²SCAN", "program": "The DFT code and BoltzTraP2 26.3.1", "known_error": "In our tests on 28 metals, its plasma frequencies missed the measured ones by 13% in the median and were mostly too high, most of all in the magnets Fe and FeSn, at 1.7 and 2.6 times the measured."}, "notes": ["BoltzTraP2 interpolated the bands from 612 irreducible k-points. The sums over the Fermi surface are at 300 K, without spin–orbit coupling. The plasma frequency is Drude's, unscreened. All electrons are taken to have one mean free path λ, which isn't calculated. Correlations that make electrons heavier are left out."], "structure": {"cell": {"a": 3.668, "b": 4.683, "c": 8.131}, "sites": [["Y", "1a", 0, 0, 0], ["Y", "1b", 0, 0.5, 0.4473], ["Ni", "1c", 0.5, 0, 0.2872], ["In", "1c", 0.5, 0, 0.6067], ["In", "1d", 0.5, 0.5, 0.1464], ["In", "1d", 0.5, 0.5, 0.7994]], "relaxed_in": "r²SCAN", "starting_structure": "a calculated one from the Alexandria database"}, "values": {"plasma_frequency_eV": 4.06, "rms_fermi_velocity_1e5_m_per_s": 5.13, "resistivity_times_mean_free_path_1e-16_ohm_m2": 16.4, "lowest_plasma_frequency_eV": 2.57, "highest_plasma_frequency_eV": 5.6, "resistivity_times_mean_free_path_along_best_axis_1e-16_ohm_m2": 9.0, "resistivity_times_mean_free_path_along_worst_axis_1e-16_ohm_m2": 36.8}, "ground_state": {"method": "r²SCAN", "program": "dft", "energy_above_hull_meV_per_atom": 87, "magnetic_order": "none"}, "notes_on_the_results": {"notes": ["The plasma frequency is 5.60 eV along a, 3.39 along b and 2.57 along c, with a root mean square of 4.06. On their own k-mesh, these sums have 0.56 states per eV and atom at the Fermi level.", "The resistivity times λ is 9.00 × 10⁻¹⁶ Ω m² along a, 22.3 along b and 36.8 along c, with a harmonic mean of 16.4."]}, "run_times": {"this_property": ["r²SCAN single point with band energies (6 atoms, 336 k-points, bands at 100 k-points): 28 s on 4 vCPUs (Intel Xeon).", "r²SCAN single point with band energies, 4 runs (6 atoms, 336 k-points): from 20 s (bands at 256 k-points) to 30 s (bands at 320 k-points) on 16 vCPUs (Intel Xeon), summing to 96 s.", "BoltzTraP2, band interpolation and Boltzmann transport, 3 runs (6 atoms, 5 bands): from 6 s (100 irreducible k-points) to 6 s (612 irreducible k-points) on 4 vCPUs (AMD EPYC), summing to 18 s.", "Together these used 29 vCPU-minutes."]}}